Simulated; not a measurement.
{"formula": "CuMg5Ni2O8", "space_group": "P4/mmm", "property": "magnetic moments under pressure", "method": {"name": "r²SCAN+U (U = 2.4 eV on Ni), from cells of slightly less and more volume with the shape and atoms relaxed, at 0 K", "program": "dft", "known_error": "In our tests of r²SCAN on three strongly magnetic metals, the net moment's fall with pressure was within 12% of the measured one in two of them, but three times too small in YFe₂, and in 29 crystals whose d ln m/d ln V was 1 or more, another meta-GGA found no magnetic order in half, and typically differed by a factor of two in the rest."}, "notes": ["The remaining notes are on the crystal's structure and ground state.", "r²SCAN binds monovalent Cu in oxides too weakly against divalent Cu and the metal, by about 0.1 eV for each Cu atom in our test against measurement. So it makes Cu₂O unstable against CuO and Cu, though the real one is stable.", "r²SCAN+U can choose the wrong magnetic order, or give one to a crystal that really has none."], "caution": "The crystal's structure or ground state is in some doubt; see the notes after the results.", "structure": {"cell": {"a": 4.193, "c": 8.393}, "sites": [["Cu", "1a", 0, 0, 0], ["Mg", "1c", 0.5, 0.5, 0], ["Mg", "4i", 0, 0.5, 0.2514], ["Ni", "1b", 0, 0, 0.5], ["Ni", "1d", 0.5, 0.5, 0.5], ["O", "2e", 0, 0.5, 0.5], ["O", "2f", 0, 0.5, 0], ["O", "2g", 0, 0, 0.2539], ["O", "2h", 0.5, 0.5, 0.2492]], "relaxed_in": "r²SCAN+U (U = 2.4 eV on Ni)", "starting_structure": "a calculated one, made by putting other elements into a structure from the Materials Project or the Crystallography Open Database and relaxing it with the learned potential PET-OMat"}, "values": {"log_moment_slope_with_log_volume": 0.12, "hydrostatic_bulk_modulus_GPa": 182}, "ground_state": {"method": "r²SCAN+U", "program": "dft", "energy_above_hull_meV_per_atom": 27, "magnetic_order": "antiferromagnetic"}, "notes_on_the_results": {"notes": ["With 2% less and more volume (steps of 0.02 in ln V), and the shape and atoms relaxed, in the same magnetic order, the pressure changes by +3.79 and −3.48 GPa, which is a bulk modulus of 182 GPa. Each 1% of volume changes a by 0.33% and c by 0.35%.", "The integral of the spin density's size, which is 0.25 μB per atom, changes by −0.26% when squeezed and by +0.23% when stretched, so d ln m/d ln V is 0.12.", "The remaining notes are on the crystal's structure and ground state.", "The ground state's Fermi level lies about 0.8 eV below a gap of about 1.7 eV, with 2 holes between them for every 32 atoms.", "The crystal comes out as a metal with its U, which suits insulators: a U favours moments, and an order of charges or orbitals that would open a gap can be missed."]}, "run_times": {"this_property": ["r²SCAN+U relaxation in a fixed cell, 6 runs (32 atoms, 294 k-points, spin-polarised): from 60 s (3 steps) to 2.0 min (4 steps) on 16 vCPUs (Intel Xeon), summing to 9.0 min."]}}